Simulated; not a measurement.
{"formula": "CrPd12Te3", "space_group": "P4/mmm", "property": "magnetic ground state among collinear orders", "method": {"name": "r²SCAN", "program": "dft", "known_error": "On metals of V to Ni other than oxides and halides in our tests, it told rightly whether a magnet has a net moment or is an antiferromagnet in 82 of 96, made strong magnets' net moments 14% too large on average, and gave moments to 13 of 22 that have no magnetic order. Its competing phases and elements may have used any of our builds. Put on one zero, their energies agreed within 0.13 meV per atom in nine of ten, but about one magnetic run in fifty ended in another state."}, "notes": ["The moments are spins alone, and a site's is that within a sphere whose radius is about 0.4 of its atom's shortest bond.", "The values with spin–orbit coupling rest on a further run, with no atom moved and the spins started along c. All the others leave it out.", "Plain r²SCAN's moments in the antiferromagnetic metals that we tested were about right where the measured ones are large, but 1 to 2 μB too high where those are about 2 μB or less. Plain r²SCAN also gives moments, small or large, to many metals that have no magnetic order."], "caution": "Some of these results are doubtful; see the notes after them.", "values": {"magnetic_order": "antiferromagnetic", "kind_of_order_is_decided_in_this_method": true, "net_moment_μB_per_formula_unit": 0.0, "site_moments_μB": {"Cr": [3.54, -3.54]}, "with_spin_orbit": {"sizes_of_spin_moments_μB": {"Cr": 3.52}}, "without_it_on_the_same_k_points": {"sizes_of_spin_moments_μB": {"Cr": 3.53}}, "list_of_orders": [{"order": "the ground state's order (spins opposed in all of the Cr–Cr pairs at 4.03 Å and none at 16.02 Å)", "energy_meV_per_magnetic_atom": -39}, {"order": "spins opposed in all of the Cr–Cr pairs at 4.03 Å and all at 16.02 Å", "energy_meV_per_magnetic_atom": -39}, {"order": "spins opposed in half of the Cr–Cr pairs at 4.03 Å and all at 16.02 Å", "energy_meV_per_magnetic_atom": -28}, {"order": "spins opposed in half of the Cr–Cr pairs at 4.03 Å and none at 16.02 Å", "energy_meV_per_magnetic_atom": -26}, {"order": "parallel spins", "energy_meV_per_magnetic_atom": 0}]}, "structure": {"cell": {"a": 4.031, "c": 16.015}, "sites": [["Cr", "1a", 0, 0, 0], ["Pd", "1c", 0.5, 0.5, 0], ["Pd", "1d", 0.5, 0.5, 0.5], ["Pd", "2h", 0.5, 0.5, 0.2489], ["Pd", "4i", 0, 0.5, 0.1182], ["Pd", "4i", 0, 0.5, 0.3737], ["Te", "1b", 0, 0, 0.5], ["Te", "2g", 0, 0, 0.2382]], "relaxed_in": "r²SCAN", "starting_structure": "a calculated one from the Alexandria database"}, "ground_state": {"method": "r²SCAN", "program": "dft", "energy_above_hull_meV_per_atom": 89}, "notes_on_the_results": {"notes": ["By their coarse meshes of k-points, the list's energies can be several meV off.", "Spins are opposed in all of the Cr–Cr pairs at 4.03 Å and in none at 5.70 Å. The spins form alternating (110) layers, 2.9 Å apart.", "This is the lowest state found from six collinear starts. The list's distances and energies, per Cr, are from rougher runs with fewer k-points, on the structure relaxed from parallel spins. With the full k-points, and relaxed only where that promised a gain, this state lies 45 meV per Cr below parallel spins. Relaxing this order promised next to no gain, so its structure is the one to which the parallel start relaxed. The list leaves out further states, from +12.2 up."]}}